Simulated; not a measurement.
{"formula": "La2WO6", "space_group": "P2_12_12_1", "property": "point defect", "of": {"defect": "Nb on W's site", "site": ["W", "4a", 0.051, 0.7287, 0.819]}, "method": {"name": "r²SCAN supercell at one k-point, searched from several starting structures in PBEsol, relaxed in VASP, given its energies by single points in our DFT code, corrected for its size, and set against HSE06's band edges", "program": "VASP 6.6.1 for the supercells' structures, with our DFT code for their energies, our DFT code for the band edges and the permittivity, and pydefect 0.10.1 for the correction", "known_error": "Twenty-four acceptors' levels were 0.26 eV from measured ones on average, and mostly too deep; formation energies were 0.5 eV off for Schottky and Frenkel pairs, nearly all in halides, and a like calculation of neutral oxygen vacancies was 0.8 eV off. All those tests but the oxygen vacancies' had VASP's energies for the supercells, and not our DFT code's. The cells weren't relaxed again in our DFT code, which would usually change the energies only slightly. A capture's relaxation and emission peak are more sensitive to that."}, "notes": ["Where Nb has a partly filled d or f shell, its levels are less sure, since r²SCAN misplaces such a shell.", "The remaining notes are on the crystal's structure and ground state.", "In a wide-gap oxide of Ti, V, Nb, Ta, Mo or W, the gap in r²SCAN is typically 0 to 15% below the measured edge of absorption, by our tests."], "caution": "Some of these results are doubtful; see the notes after them.", "values": {"host_band_gap_eV": 4.75, "stable_charges": null, "transition_levels": [{"charges": "+3/+2", "above_valence_band_eV": 0.39, "below_conduction_band_eV": 4.36}, {"charges": "+2/+1", "above_valence_band_eV": null, "below_conduction_band_eV": null}, {"charges": "+1/-1", "above_valence_band_eV": null, "below_conduction_band_eV": null}], "formation_energy_with_fermi_level_at_valence_band_top_eV": {"+3": null, "+2": null, "+1": null, "0": 1.55, "-1": 2.59}, "formation_energy_with_fermi_level_in_mid_gap_eV": 0.21, "growth_for_these_energies": {"favours_the_defect": "most", "chemical_potentials_from_elements_at_0_K_eV": {"Nb": -8.39, "W": -7.29}, "in_equilibrium_with": ["O₂ gas at 1000 K and 1 bar", "solid LaNbO₄ from the Materials Project", "solid La₃NbO₇ from the Materials Project"]}, "unpaired_electrons": {"+3": null, "+2": null, "+1": 0, "-1": 0}, "capture_of_a_carrier": {"charge_before": 0, "captures": "electron", "zero_phonon_line_eV": 3.71, "relaxation_energy_eV": 1.24, "mean_phonon_energy_meV": 49, "huang_rhys_factor": null, "classical_barrier_to_nonradiative_capture_eV": null, "emission_peak_if_radiative_eV": 2.47, "emission_width_at_300_K_eV": 0.68}}, "structure": {"cell": {"a": 7.517, "b": 10.39, "c": 12.809}, "sites": [["La", "4a", 0.02, 0.2229, 0.4131], ["La", "4a", 0.0676, 0.0844, 0.9154], ["La", "4a", 0.2367, 0.0476, 0.1739], ["La", "4a", 0.2387, 0.5544, 0.3657], ["W", "4a", 0.0353, 0.3778, 0.1308], ["W", "4a", 0.051, 0.7287, 0.819], ["O", "4a", 0.0011, 0.2928, 0.8162], ["O", "4a", 0.0227, 0.5576, 0.7701], ["O", "4a", 0.0256, 0.2033, 0.081], ["O", "4a", 0.0286, 0.9433, 0.0704], ["O", "4a", 0.0496, 0.5451, 0.2069], ["O", "4a", 0.0986, 0.9474, 0.4814], ["O", "4a", 0.1514, 0.2485, 0.6107], ["O", "4a", 0.1746, 0.6571, 0.9351], ["O", "4a", 0.1747, 0.3042, 0.2485], ["O", "4a", 0.1768, 0.8821, 0.8505], ["O", "4a", 0.1788, 0.8518, 0.2943], ["O", "4a", 0.2509, 0.5897, 0.5556]], "relaxed_in": "r²SCAN", "starting_structure": "a calculated one from the Materials Project"}, "ground_state": {"method": "r²SCAN", "program": "our DFT code", "energy_above_hull_meV_per_atom": 7, "magnetic_order": "none"}, "notes_on_the_results": {"notes": ["Charges from +3 to −1 were calculated, in a supercell of 144 atoms whose images lie 12.8 Å apart. There, at one mean-value k-point, away from Γ, VASP relaxed 17 defect structures with PBEsol, and then, with r²SCAN, the best at each charge that the defect held. A relaxation stops, often at its first step in the second functional, once it is predicted to gain under 4 meV more in the first or 8 meV in the second, and that gain is counted. One that runs out of steps may have up to 50 meV left. The size correction (after Kumagai and Oba) uses a static permittivity of 28 to 48 by axis. Of two sites it is on the one that is lowest at a charge of −1, by 0.06 eV in PBEsol. Its other charges were started only there, and on another site its levels may differ.", "Aligned by the mean electrostatic potential, HSE06's valence-band top lies 0.69 eV below r²SCAN's, and its conduction-band bottom 0.43 eV above r²SCAN's, whose gap is 3.63 eV with the supercell's settings. These values leave out spin–orbit coupling, which narrows the ground state's gap by 0.09 eV. Unless it is said below, a deep level stays put while those edges move, so its depth changes by that edge's shift.", "The formation energies and levels are from single points in our DFT code with r²SCAN, at the same k-point, on the structures that VASP relaxed: the perfect cell's and the defect's at charges of +3, +2, +1, 0 and −1. The elements' energies are our DFT code's too, as the chemical potentials are. The structures, the spins, the orbitals that decide which states count and the relaxation that follows a capture are VASP's. So are r²SCAN's own gap and band edges above, and the energy by which the perfect crystal traps a carrier, which therefore compares only roughly with the energies here.", "At a charge of −1, it has 5 O at 1.86 to 2.00 Å, where W had 5 O at 1.78 to 1.91 Å. At a charge of +2, with one unpaired electron and 77% of the atoms' spin on two O, it has 5 O at 1.92 to 1.99 Å, where W had 5 O at 1.78 to 1.91 Å (of which 1 O is now 2.53 Å away), and lies 0.4 Å off the site, and one O atom has moved 1.3 Å off its site, and two O have formed a bond of 1.36 Å. At a charge of +3, it has 4 O at 1.85 to 1.96 Å, where W had 5 O at 1.78 to 1.91 Å (of which 2 O are now 2.27 to 2.38 Å away), and lies 0.4 Å off the site, and one O atom has moved 1.7 Å off its site, and two O have formed a bond of 1.44 Å.", "At a charge of +1 it or the atoms near it can rearrange, but the best such structure that was found misses being stable by 0.78 eV where it comes nearest: it has 6 O at 1.85 to 2.21 Å, where W had 5 O at 1.78 to 1.91 Å, and lies 0.4 Å off the site, and one O atom has moved 1.6 Å off its site, and two O have formed a bond of 1.51 Å.", "At a charge of 0 the defect can capture an electron from the conduction-band bottom, which frees 3.71 eV. The atoms then move, by 4.6 amu^½ Å in mass-weighted distance, and give 1.24 eV to phonons, so the emission peaks at 2.47 eV. Of that relaxation, 0.27 eV is the correction for the cell's size, mostly for the ions' polarisation beyond it. The motion and its forces are only those within the cell. By the forces that set off that motion, the phonons' mean energy is 49 meV. That makes the band 0.58 eV wide at half its height in the cold, and 0.68 eV at 300 K. The classical barrier to capture and the Huang–Rhys factor are too sensitive to the small forces that were left on the initial structure to be given. Any error in HSE06's gap passes into these energies. This capture is at the level (0/−1), 1.03 eV above the valence-band top and 3.71 eV below the conduction-band bottom. That isn't among the levels above, since the state at a charge of 0 misses being stable by 0.04 eV where it comes nearest. In that state, with one unpaired electron and 61% of the atoms' spin on one O, it has 5 O at 1.86 to 2.00 Å, where W had 5 O at 1.78 to 1.91 Å. Stiff modes rule the phonons' mean energy, so a Huang–Rhys factor made from it would be a lower bound. This isn't the light of a transition within Nb's own d or f shells, which wasn't calculated. The electron is taken from its band's edge, though by this method it first traps itself in this crystal, by 0.84 eV, which would lower the zero-phonon line by as much. In our tests in GaN, this method's emission peaks were 0.15 to 0.9 eV too low.", "The closed shell at a charge of +1 came out unstable beside a stable open one, from whose structure it wasn't started. So a lower form or spin of it may have been missed, and its energy and levels aren't settled.", "These numbers aren't settled, and are only for information. With the Fermi level at the valence-band top, the formation energy came out at 1.23 eV at a charge of +1.", "O₂ is taken as no richer than at 1000 K and 1 bar, and all else is at 0 K. With the Fermi level near enough to the valence-band top, or less than 2.16 eV below the conduction-band bottom, its energy is below zero, so it would form until it had pushed the Fermi level back.", "The level (+3/+2) lies inside r²SCAN's own valence band, and would leave the gap if it moved with that edge to HSE06's. By this method, the last hole at a charge of +3 is bound hardly more deeply, if at all, than one that traps itself in the perfect crystal, which gains 1.03 eV with its self-interaction avoided. So it may belong or pass to the host, and that charge may not be stable. This Nb has no valence electron left to give once the defect's charge is −1, so at +3 the further holes are on the host's atoms. Only the nearest neighbours are listed, so longer bonds may be left out. In such a compound of W, HSE06's gap may be too wide as well as too narrow, and the levels' depths err with it. The edges' error also passes into the formation energies of charged states, and of those with a shallow or localised carrier.", "With two or more holes, this defect may have a lower structure than the search found, since two O atoms can then bond, and not every pair was tried. So the values that this is likeliest to change aren't given, and the others are for the structures that were found.", "The remaining notes are on the crystal's structure and ground state.", "The crystal lies 7 meV per atom above another structure of this formula, one from the Materials Project in space group P2_12_12_1 too but with its atoms arranged differently."]}, "run_times": {"this_property": ["Our DFT code, r²SCAN single point (72 atoms, 12 k-points): 78 s on 4 vCPUs (Intel Xeon Platinum 8259CL).", "Our DFT code, HSE06 single point with band energies (72 atoms, 4 k-points, bands at 5 k-points): 13 min on 32 vCPUs (AMD EPYC).", "Our DFT code, r²SCAN single point with band energies (72 atoms, 24 k-points, bands at 4 k-points): 2.6 min on 4 vCPUs (Intel Xeon 6975P-C).", "Our DFT code, r²SCAN DFPT Γ-point phonons, permittivity and Born charges with their ground state (72 atoms, 12 k-points, further k-points of its own for the field's response): 10 min on 16 vCPUs (AMD EPYC).", "pydefect, finite-size charge corrections, 20 runs: 2 to 4 s each on 4 vCPUs, summing to 50 s.", "Our DFT code, r²SCAN single point, 6 runs (144 atoms, 1 k-point): from 80 s (charged cell) to 6.3 min (spin-polarised, charged cell) on 4 vCPUs (Intel Xeon), summing to 20 min.", "Its runs, timed or not, include those on the perfect crystal, and any on an element, but not those behind its hull of competing phases."]}}